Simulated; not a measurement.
{"formula": "Mn4B3", "space_group": "Pnma", "property": "relaxed structure and formation energy", "method": {"name": "r²SCAN", "program": "dft", "known_error": "On magnetic metals in our tests, it missed measured formation enthalpies by 0.08 eV per atom and volumes by 2% on average. Its competing phases and elements may have used any of our builds. Put on one zero, their energies agreed within 0.13 meV per atom in nine of ten, but about one magnetic run in fifty ended in another state."}, "notes": ["A learned potential took the relaxation's first steps, and DFT finished it. No distortion of lower symmetry was looked for, except any that an order of spins or orbitals brings, so the crystal may be unstable against one.", "The hull is built from a list of measured and predicted phases of these elements, in the same method. Most of those were relaxed by a learned potential and then loosely by DFT, which in a few left the potential's cell as it was.", "In our tests the cohesive energies of 22 transition metals missed by 0.4 eV per atom on average, and a compound carries its elements' errors in proportion.", "The states at the Fermi level are averaged over about 0.1 eV.", "A label such as Mn1 counts that element's sites, in the structure's order.", "The formation energy is relative to antiferromagnetic δ-Mn (lower in r²SCAN than its usual form) and α-rhombohedral B.", "r²SCAN can give a metal moments that are too large, or that the real one lacks, and can choose the wrong order."], "caution": "Some of these results are doubtful; see the notes after them.", "structure": {"cell": {"a": 12.371, "b": 2.983, "c": 6.77}, "sites": [["Mn", "4c", 0.0502, 0.25, 0.2484], ["Mn", "4c", 0.1272, 0.25, 0.8444], ["Mn", "4c", 0.3018, 0.25, 0.6249], ["Mn", "4c", 0.3461, 0.25, 0.0102], ["B", "4c", 0.0237, 0.25, 0.5611], ["B", "4c", 0.24, 0.25, 0.3224], ["B", "4c", 0.4624, 0.25, 0.521]], "relaxed_in": "r²SCAN", "before_relaxation": {"source": "a guess, made by putting other elements into another crystal's structure, and relaxing or resizing it with learned potentials", "space_group": "Pnma", "cell": {"a": 12.334, "b": 2.98, "c": 6.815}, "sites": [["Mn", "4c", 0.051, 0.25, 0.2492], ["Mn", "4c", 0.1257, 0.25, 0.8428], ["Mn", "4c", 0.3013, 0.25, 0.6265], ["Mn", "4c", 0.3481, 0.25, 0.0178], ["B", "4c", 0.0228, 0.25, 0.5612], ["B", "4c", 0.2386, 0.25, 0.3278], ["B", "4c", 0.4623, 0.25, 0.5209]]}}, "values": {"formation_energy_eV_per_atom": -0.323, "energy_above_hull_meV_per_atom": 78, "cohesive_energy_eV_per_atom": 4.82, "band_gap_eV": 0.0, "states_at_fermi_level_per_eV_per_atom": 0.42, "unenhanced_sommerfeld_coefficient_mJ_per_K2_per_mol_of_atoms": 1.0, "density_g_per_cm3": 6.7, "volume_Å3_per_atom": 8.92, "magnetic_order": "antiferromagnetic", "kind_of_order_is_decided_in_this_method": true, "net_moment_μB_per_formula_unit": 0.0, "dimensions_of_bonding": 3, "is_polar": false, "nearest_neighbours_Å": {"B–B": 1.78, "Mn–B": 2.07}, "neighbours": {"Mn1": "7 B at 2.12 to 2.40 Å and 10 Mn at 2.51 to 3.01 Å", "Mn2": "6 B at 2.21 to 2.31 Å and 11 Mn at 2.57 to 2.98 Å", "Mn3": "4 B (2 at 2.07, 1 at 2.11 and 1 at 2.19 Å) and 10 Mn at 2.49 to 2.98 Å", "Mn4": "6 B at 2.22 to 2.49 Å and 11 Mn at 2.49 to 3.01 Å", "B1 and B3": "2 B at 1.78 to 1.80 Å (112 to 114° apart) and 7 Mn at 2.11 to 2.31 Å", "B2": "9 Mn at 2.07 to 2.49 Å"}, "lowest_mixture_of_other_formulas": [{"formula": "MnB", "space_group": "Pnma", "share_of_atoms": 0.857, "formation_energy_eV_per_atom": -0.468, "structure_is_from": "the Materials Project"}, {"formula": "Mn", "share_of_atoms": 0.143}], "energy_above_that_mixture_meV_per_atom": 78}, "notes_on_the_results": {"notes": ["Learned potentials relaxed some other structures of this formula and put them higher, and DFT didn't calculate them, so one may still be lower. The nearest is in space group C2/c, and is estimated to lie about 30 meV per atom higher.", "The relaxed crystal is itself among the listed phases, one built by analogy with a form of Ni₄B₃.", "In its magnetic order, a distortion shifts atoms by up to 0.03 Å, which is averaged out in the structure that is given."]}, "run_times": {"relaxation_and_ground_state": ["The learned potential PET-OMat, first guess at the structure, which DFT may not use (28 atoms): 12 s on 4 vCPUs (AMD EPYC).", "r²SCAN single point (28 atoms, 42 k-points, spin-polarised): 29 s on 4 vCPUs (AMD EPYC).", "r²SCAN single point, 66 runs: from 10 s (28 atoms, 168 k-points, light settings) to 67 s (56 atoms, 120 k-points, spin-polarised, light settings) on 16 vCPUs (AMD EPYC), summing to 38 min.", "r²SCAN relaxation, 8 runs (spin-polarised): from 44 s (28 atoms, 144 k-points, 8 steps) to 2.3 min (56 atoms, 80 k-points, 6 steps) on 16 vCPUs (AMD EPYC), summing to 11 min.", "r²SCAN single point (28 atoms, 168 k-points, spin-polarised, light settings): 3.6 min on 32 vCPUs (AMD EPYC).", "r²SCAN single point with band energies (56 atoms, 198 k-points, bands at 144 k-points, spin-polarised): 3.2 min on 16 vCPUs (AMD EPYC).", "Together these used 16 vCPU-hours."]}}